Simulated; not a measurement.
{"formula": "Ta2VAu2", "space_group": "I4/mmm", "property": "relaxed structure and formation energy", "method": {"name": "r²SCAN", "program": "our DFT code", "known_error": "On alloys and other crystals with few anions or none in our tests, it missed measured formation enthalpies by 0.05 eV per atom and volumes by 1.5% on average. Its competing phases and elements may have used any of our builds. Put on one zero, their energies agreed within 0.13 meV per atom in nine of ten, but about one magnetic run in fifty ended in another state."}, "notes": ["A learned potential took the relaxation's first steps, and DFT finished it. No distortion of lower symmetry was looked for, except any that an order of spins or orbitals brings, so the crystal may be unstable against one.", "The values with spin–orbit coupling rest on a further run, with no atom moved. All the others leave it out. In our tests on six compounds, our DFT code and VASP differed by 0.01 eV per atom on average in the coupling's effect on the formation energy.", "The hull is built from a list of measured and predicted phases of these elements, in the same method. Most of those were relaxed by a learned potential and then loosely by DFT, which in a few left the potential's cell as it was.", "In our tests the cohesive energies of 22 transition metals missed by 0.4 eV per atom on average, and a compound carries its elements' errors in proportion.", "The states at the Fermi level are averaged over about 0.1 eV.", "The formation energy is relative to bcc Ta, bcc V and fcc Au.", "Our list of phases has no other structure of this formula, so none was compared."], "values": {"formation_energy_eV_per_atom": -0.147, "energy_above_hull_meV_per_atom": 18, "cohesive_energy_eV_per_atom": 5.63, "band_gap_eV": 0.0, "states_at_fermi_level_per_eV_per_atom": 0.69, "unenhanced_sommerfeld_coefficient_mJ_per_K2_per_mol_of_atoms": 1.63, "density_g_per_cm3": 16.08, "volume_Å3_per_atom": 16.67, "magnetic_order": "none", "formation_energy_with_spin_orbit_eV_per_atom": -0.168, "band_gap_with_spin_orbit_eV": 0.0, "states_at_fermi_level_with_spin_orbit_per_eV_per_atom": 0.73, "dimensions_of_bonding": 3, "is_polar": false, "nearest_neighbours_Å": {"Ta–V": 2.75, "Ta–Au": 2.8}, "neighbours": {"Ta": "4 V at 2.75 Å, 5 Au (4 at 2.80 and 1 at 3.22 Å) and 5 Ta (1 at 2.93 and 4 at 3.29 Å)", "V": "8 Ta at 2.75 Å, 2 Au at 3.02 Å and 4 V at 3.29 Å", "Au": "5 Ta (4 at 2.80 and 1 at 3.22 Å), 8 Au (4 at 2.86 and 4 at 3.29 Å) and 1 V at 3.02 Å"}, "lowest_mixture_of_other_formulas": [{"formula": "Ta3Au2", "space_group": "I4/mmm", "share_of_atoms": 0.571, "formation_energy_eV_per_atom": -0.172, "structure_is_by_analogy": true}, {"formula": "VAu2", "space_group": "Immm", "share_of_atoms": 0.257, "formation_energy_eV_per_atom": -0.168, "structure_is_from": "the Materials Project"}, {"formula": "TaV2", "space_group": "P6_3/mmc", "share_of_atoms": 0.171, "formation_energy_eV_per_atom": -0.136, "structure_is_by_analogy": true}], "energy_above_that_mixture_meV_per_atom": 18}, "structure": {"cell": {"a": 3.289, "c": 15.408}, "sites": [["Ta", "4e", 0, 0, 0.4049], ["V", "2a", 0, 0, 0], ["Au", "4e", 0, 0, 0.1962]], "relaxed_in": "r²SCAN", "before_relaxation": {"source": "a calculated one from the Open Quantum Materials Database", "space_group": "I4/mmm", "cell": {"a": 3.303, "c": 15.535}, "sites": [["Ta", "4e", 0, 0, 0.406], ["V", "2a", 0, 0, 0], ["Au", "4e", 0, 0, 0.196]]}}, "notes_on_the_results": {"notes": ["The TaV₂ in the mixture lies 15 meV per atom below a measured form, which is in space group Fd-3m (COD 1527465).", "No lower state came from starting with parallel or opposed spins."]}, "run_times": {"relaxation_and_ground_state": ["The learned potential PET-OMat, first guess at the structure, which DFT may not use (5 atoms): 10 s on 4 vCPUs (Intel Xeon).", "Our DFT code, r²SCAN single point, 8 runs: from 6 s (5 atoms, 576 k-points, light settings) to 29 s (10 atoms, 288 k-points, spin-polarised, light settings) on 4 vCPUs (AMD EPYC), summing to 1.9 min.", "Our DFT code, r²SCAN single point (10 atoms, 288 k-points, spin-polarised, light settings): 10 s on 16 vCPUs (AMD EPYC).", "Our DFT code, r²SCAN relaxation (5 atoms, 512 k-points, 5 steps): 13 s on 4 vCPUs (AMD EPYC).", "Our DFT code, r²SCAN single point with band energies (5 atoms, 576 k-points, bands at 223 k-points): 10 s on 4 vCPUs (AMD EPYC).", "Our DFT code, r²SCAN single point with density of states (5 atoms, 243 k-points, 1,944-point k-mesh for the density of states): 11 s on 4 vCPUs (AMD EPYC).", "Our DFT code, r²SCAN+SOC single point with density of states (5 atoms, 243 k-points, 1,944-point k-mesh for the density of states): 11 s on 16 vCPUs (AMD EPYC).", "Together these used 16 vCPU-minutes."]}}